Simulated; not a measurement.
{"step": "AlH2I* → AlHI* + H*", "face": "γ-TiAl(110)", "about": "Part of a network of reactions for the thermal atomic layer deposition of TiAl on itself. The slab was cut from the crystal at rev-vdW-DF2's lattice (a = 2.808, c = 4.064 Å), and is 8.4 Å thick, with its lowest 57% of atoms held and Al outermost. Its indices are those of the usual four-atom cell, whose a is √2 times that one. In rev-vdW-DF2 it had the lowest surface energy, by only 1 to 3%, of 8 endings of 5 low-index faces that aren't polar, each in its smallest cell, at chemical potentials midway between those of the film's equilibria with its two neighbouring solids. In rev-vdW-DF2's tests of this slab with Cl, CO and an adatom, a finer k-mesh than the energies' moved an energy of adsorption by up to 0.02 eV (1.3%), a wider cell (where the site was the same) by 0.02 eV (1.4%), and more held layers by 0.09 eV (6.0%), where the percentages are of those energies' mean size. The film is taken to be this form of the crystal, though it may grow in another, or be amorphous. The clean slab has no moment in rev-vdW-DF2, but r²SCAN+rVV10 has a magnetic state that is 5 meV an atom lower, which isn't used.", "method": "Plane-wave PAW DFT in our DFT code. rev-vdW-DF2 made the structures and vibrations, from starts that learned potentials proposed, and r²SCAN+rVV10, optB88-vdW and RPBE are single points on those structures. optB88-vdW is close kin to rev-vdW-DF2, so their agreement shows little, and RPBE has no dispersion, so it binds large fragments too weakly. A star marks what is adsorbed. Each fragment is alone in its cell on a clean face, where a film that grows is crowded and rough. Energies are electronic, with no zero-point energy unless they say so. The slab is Al48Ti36, with its lowest 48 atoms held, in a cell of 1.37 nm² by 25 Å, with a dipole correction. Its k-mesh is 2×2 shifted for structures and 3×3 for energies, which are extrapolated from a Gaussian smearing of 0.2 eV. Each energy had a search for lower electronic states. rev-vdW-DF2's also tested for a magnet, and the other methods have spin only where it found one. Wavenumbers are with the slab held still, so by the reduced mass the stretch of a bond to one of its atoms is too low, by up to about half where that atom is much the lighter. Reactants and products are each at their lowest found, and apart, from runs that aren't among those timed here. Free molecules and solids were relaxed in rev-vdW-DF2 too, in cells and meshes of their own, and each method has one cutoff for them and the slab. Atoms count as bonded within 1.22 times the sum of their covalent radii plus 0.1 Å, and hollows of different stacking aren't told apart.", "search": "The learned potential PET-MAD began 18 scans and 40 guesses with the bonds half made, and refined the lowest, which it also tried at 24 other places. Another learned potential climbed from 32 copies of the lowest tops. DFT tried 3 of the lowest paths, and a lower one may exist. Moves between sites and conformers are taken to be faster than the step. One calculator jumped between all these structures, which is the likely cause of any warning on its trajectory's energy.", "known_errors": ["Against 15 barriers of small molecules on Ru, Rh, Ir and NiAl, derived from measurements (three are those of functionals that match molecular beams, one of them RPBE), the mean absolute error was 0.41 eV (46% of the mean size) in rev-vdW-DF2, 0.50 (55%) in r²SCAN+rVV10, 0.35 (39%) in optB88-vdW and 0.16 (18%) in RPBE. On average rev-vdW-DF2 put the 7 from the gas 0.56 eV (77%) too low, the 5 splittings on the surface 0.29 eV (31%) too low and the 3 recombinations 0.28 eV (22%) too high. In rev-vdW-DF2, 29 differences between them of over 0.2 eV (0.87 on average) were 58% off, and 86% had the right sign. So rev-vdW-DF2 missed our pass mark (0.2 eV and 25%, with differences under 50% off and 85% right in sign). RPBE met it. Trends between faces are barely tested. No measured case had a halogen, a precursor or a large ligand, or was on Mo or a silicide.", "In all 26 whole reactions that were checked against tabulated enthalpies (of metal halides, carbonyls and RuO₄), all four methods put the way from the gaseous precursor to the film too far uphill, by a mean 1.6 to 1.9 eV a molecule (47% to 57% of the mean size). Their spread doesn't show this error, and how it's shared among the steps is unknown.", "A random 162 steps were searched again on PET-MAD alone, about three times as hard and from another seed. In rev-vdW-DF2 its top was over 0.1 eV lower (about 14% of a typical barrier) in 24, and that much higher in 11. Only 10 of the lower ones were converged saddles that lead to the products, and those were at most 0.5 eV lower.", "As a test of the program alone, VASP made r²SCAN+rVV10 single points on the same structures for 1099 steps of smaller fragments without spin. Its barriers differed from our DFT code's by a mean 0.004 eV (0.6% of their mean size), and by at most 0.03."], "outcome": "The top is a saddle that was converged on DFT's forces, with a negative curvature along its mode. DFT relaxations from its two sides gave the structures before and after it. Those could stop at 0.05 eV/Å, so either may be a shelf and no true minimum.", "top_above_the_reactants_eV": {"rev-vdW-DF2": 0.15, "r²SCAN+rVV10": 0.14, "optB88-vdW": 0.17, "RPBE": 0.13, "range": "0.04 eV, 27% of their mean size (0.03 eV without RPBE)"}, "top_above_the_free_molecule_eV": {"rev-vdW-DF2": -2.12, "r²SCAN+rVV10": -2.36, "optB88-vdW": -2.03, "RPBE": -1.52, "range": "0.84 eV, 42% of their mean size (0.33 eV without RPBE)", "signs": "agree"}, "reaction_energy_eV": {"rev-vdW-DF2": -0.28, "r²SCAN+rVV10": -0.33, "optB88-vdW": -0.26, "RPBE": -0.3, "range": "0.07 eV, 24% of their mean size (0.07 eV without RPBE)", "signs": "agree"}, "rates": {"about": "By transition-state theory, at kT/h over the highest in free energy of the top and the two sides, with no tunnelling, diffusion or count of equivalent paths. Where two fragments meet, a constant is per site, and is to be multiplied by both coverages. The adsorbate's atoms vibrate harmonically on a rigid slab, with imaginary modes and those under 50 cm⁻¹ raised to that, which understates the entropy of what is loosely bound.", "°C": [200, 300, 400], "forward": {"rev-vdW-DF2_zero_point_change_to_the_top_eV": -0.05, "rev-vdW-DF2_prefactor_over_the_top_at_300_°C_per_s": "3.9e+12", "log10_rate_constant_per_s": {"rev-vdW-DF2": [11.6, 11.8, 11.9], "r²SCAN+rVV10": [11.6, 11.8, 12.0], "optB88-vdW": [11.3, 11.6, 11.8], "RPBE": [11.7, 11.9, 12.0], "range": [0.4, 0.3, 0.2], "range_without_RPBE": [0.3, 0.2, 0.2]}}, "backward": {"rev-vdW-DF2_zero_point_change_to_the_top_eV": -0.03, "rev-vdW-DF2_prefactor_over_the_top_at_300_°C_per_s": "4.0e+12", "log10_rate_constant_per_s": {"rev-vdW-DF2": [8.4, 9.1, 9.7], "r²SCAN+rVV10": [7.9, 8.7, 9.3], "optB88-vdW": [8.3, 9.1, 9.6], "RPBE": [8.2, 9.0, 9.5], "range": [0.5, 0.4, 0.4], "range_without_RPBE": [0.5, 0.4, 0.4]}}, "from_the_gas": {"about": "Of an ideal gas that is trapped at every collision, and then either leaves or takes this step, on 15 sites a nm².", "collisions_per_site_and_s_at_10_Pa": [6500.0, 5900.0, 5400.0], "log10_chance_per_collision": {"rev-vdW-DF2": [0.0, 0.0, 0.0], "r²SCAN+rVV10": [0.0, 0.0, 0.0], "optB88-vdW": [0.0, 0.0, 0.0], "RPBE": [0.0, 0.0, 0.0], "range": [0.0, 0.0, 0.0], "range_without_RPBE": [0.0, 0.0, 0.0]}}}, "in_rev-vdW-DF2": {"apart": {"AlH2I*": "Al to 4 Al and 1 Ti; H to 1 Al and 2 Ti; H to 1 Al", "AlHI*": "Al to 4 Al and 1 Ti; H to 1 Al", "H*": "H to 1 Al and 2 Ti"}, "along_the_path": {"before": {"eV_against_the_top_on_the_structures_mesh": -0.01, "parting_Al1–H2_Å": 1.92, "bonded": "Al to 2 Al and 2 Ti; H to 1 Al and 1 Ti; H to 1 Al"}, "top": {"eV_against_the_top_on_the_structures_mesh": 0.0, "parting_Al1–H2_Å": 2.24, "bonded": "Al to 2 Al and 2 Ti; H to 1 Al and 1 Ti; H to 1 Al"}, "after": {"eV_against_the_top_on_the_structures_mesh": -0.43, "parting_Al1–H2_Å": 3.95, "bonded": "Al to 4 Al and 1 Ti; H to 1 Al and 2 Ti; H to 1 Al"}}, "at_the_top": {"bonds_to_the_slab_Å": {"Al1–Al(s)": [2.52, 2.68], "Al1–Ti(s)": [2.7, 2.87], "H2–Al(s)": [1.85], "H2–Ti(s)": [1.87], "H3–Al(s)": [1.73]}, "own_bonds_Å": {"Al1–H3": 1.79, "Al1–I4": 2.55}, "bader_charge_e": -1.54, "bader_charges_e": {"Al1": 0.78, "H2": -0.74, "H3": -0.88, "I4": -0.7}, "work_function_eV": {"clean": 4.29, "with_it": 4.58}, "d_band_centre_of_the_bonded_atoms_when_clean_eV": 1.13, "largest_move_of_a_slab_atom_Å": 0.43, "wavenumbers_cm-1": "50i 22 27 91 264 359 380 614 771 1072 1229 1333", "structure_Å": "Al1 0.00 0.00 1.20; H2 -0.52 -2.08 0.56; H3 -1.67 -0.32 1.77; I4 1.22 0.01 3.43; Ti(s) 0.12 -1.66 -1.14; Ti(s) 0.15 1.08 -1.27; Al(s) -2.29 -0.23 0.15; Al(s) 2.38 -0.30 0.00; Al(s) -1.96 -3.09 -0.02"}}, "notes": ["No barrier was sought between the gas and its adsorbed state."], "doubts": ["Some of these results are doubtful; see the notes after them."], "notes_on_the_results": {"doubts": ["AlH2I* is 0.13 eV higher in rev-vdW-DF2 in the lowest pose found with no bond past the usual limit."]}, "run_times": ["a search for a fragment's poses with the learned potential PET-MAD (88 atoms): 220 s on 16 vCPUs (AMD EPYC).", "a search for a step's saddles with the learned potential PET-MAD (88 atoms): 853 s on 16 vCPUs (AMD EPYC).", "rev-vdW-DF2 search for a saddle and its ends in our DFT code, with the learned potential PET-MAD choosing the steps, 2 runs (88 atoms): 422 to 811 s each on 16 vCPUs (AMD EPYC).", "rev-vdW-DF2 relaxation of a slab in our DFT code (84 atoms): 24 s on 16 vCPUs (AMD EPYC).", "rev-vdW-DF2 single point on a slab in our DFT code, with a search for lower electronic states, 3 runs (84 to 88 atoms): 22 to 344 s each on 16 vCPUs (AMD EPYC).", "r²SCAN+rVV10 single point on a slab in our DFT code, with a search for lower electronic states, 2 runs (84 to 88 atoms): 85 to 132 s each on 16 vCPUs (AMD EPYC).", "optB88-vdW single point on a slab in our DFT code, with a search for lower electronic states, 2 runs (84 to 88 atoms): 35 to 53 s each on 16 vCPUs (AMD EPYC).", "RPBE single point on a slab in our DFT code, with a search for lower electronic states, 2 runs (84 to 88 atoms): 26 to 43 s each on 16 vCPUs (AMD EPYC).", "searches for saddles and their ends with a learned potential, and not DFT (88 atoms): 18 s on one shared H100.", "rev-vdW-DF2 force constants of an adsorbate by finite differences in our DFT code (88 atoms): 350 s on 16 vCPUs (AMD EPYC)."]}